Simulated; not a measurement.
{"formula": "AgTi4Se8", "space_group": "F-43m", "property": "band gap", "method": {"name": "HSE06, without phonons or spin–orbit coupling", "program": "dft", "known_error": "We have no test on such magnets, and in our tests on 44 magnetic insulators of 3d metals HSE06 missed the measured gap by 0.7 eV on average."}, "notes": ["Whether the gap is direct is judged in the zone of the magnetic cell, which is twice as large as the crystal's primitive cell and folds its bands."], "caution": "The crystal's structure or ground state is in some doubt; see the notes after the results.", "values": {"band_gap_eV": 0.29, "gap_type": "indirect", "least_direct_gap_eV": 0.4, "sizes_of_the_largest_moments_within_atomic_spheres_μB": {"Ti": 0.25}}, "structure": {"cell": {"a": 10.633}, "sites": [["Ag", "4a", 0, 0, 0], ["Ti", "16e", 0.381, 0.381, 0.381], ["Se", "16e", 0.1369, 0.1369, 0.1369], ["Se", "16e", 0.621, 0.621, 0.621]], "relaxed_in": "r²SCAN", "starting_structure": "a calculated one from the Alexandria database"}, "ground_state": {"method": "r²SCAN", "program": "dft", "energy_above_hull_meV_per_atom": 47, "band_gap_eV": 0.0, "magnetic_order": "antiferromagnetic", "kind_of_order_is_decided_in_this_method": false}, "notes_on_the_results": {"notes": ["The remaining notes are on the crystal's structure and ground state.", "Another structure of this formula, one from Alexandria in space group R-3m, lies 10 meV per atom below the crystal.", "The magnetic order is undecided, since the lowest states are too close to rank with confidence. DFT often gives a metal weak moments that the real one lacks, so this one's may not be real.", "In its magnetic order, a distortion strains the crystal by up to 0.4% and shifts atoms by up to 0.08 Å, which is averaged out in the structure that is given."]}, "run_times": {"this_property": ["HSE06 single point with band energies, 4 runs (26 atoms, 3×3×3 k-mesh, spin-polarised): from 2.3 min to 6.1 min (both of those: bands at 7 k-points) on 32 vCPUs (Intel Xeon), summing to 16 min.", "PBEsol+U single point, 5 runs (26 atoms, 4 k-points, spin-polarised): 47 s to 6.3 min each on 4 vCPUs (Intel Xeon), summing to 14 min.", "PBEsol+U search for the lowest filling of the orbitals (26 atoms, 4 k-points, spin-polarised, light settings): 7.5 min on 16 vCPUs (Intel Xeon).", "PBEsol+U single point, 2 runs (26 atoms, 4 k-points, spin-polarised): 41 s to 3.1 min each on 4 vCPUs (Intel Xeon).", "Together these used 12 vCPU-hours."]}}